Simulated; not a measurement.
{"material": "amorphous Si₀.₉Sr₀.₁O₁.₉ on GaN", "family": "amorphous insulators on GaN and silicon carbide", "design": {"channel": "GaN", "host": "Si", "guest": "Sr", "share": 0.1, "nitrogen": 0}, "what": "one periodic stack of amorphous Si₀.₉Sr₀.₁O₁.₉ and GaN(0001), with two interfaces", "formula": "Ga120Sr4H18N120O87Si37", "method": "Quenched from the melt with the learned potential PET-MAD, and partly relaxed in r²SCAN with the channel's inner planes held. The barriers use this stack's line-up, HSE06 edges for the channel, and dielectric-dependent PBE0 edges for the vibrating glass. The channel is two mirrored halves, whose backs are capped with hydrogen and face each other across a gap.", "check_against_measurements": {"summary": "Barriers for holes were compared with 18 photoemission values from three groups, mostly of simple oxides on GaN. A change of insulator within one group's values was 0.63 eV off, against 1.03 eV for predicting no change, but among the metal oxides alone it was hardly better than predicting no change. Barriers for electrons failed the same check (1.6 eV off, no better than no change), and oxynitrides, the interface's own dipole and the other properties are unchecked.", "properties": {"barrier for holes": {"bar": "missed, with an error in a change of 0.63 eV, where 0.5 was allowed and predicting no change gives 1.03", "least_change_taken_as_resolved": "0.65 eV"}}, "failed": {"barrier for electrons": "an error in a change of 1.63 eV, against a bar of 0.50 and 1.60 for predicting no change"}}, "known_limit": "Against 12 measured cases on GaN and SiC, ten of this method's conduction edges were within about 0.8 eV, as often high as low. MgO's was about 3 eV too low, and that of an oxide of Al and Ti 1.5 eV too high. So a change in the barrier for electrons between insulators was no better than predicting none.", "caveats": ["By our own rule, a cell is partly crystallised if its cations' strongest Bragg peak is over half a perfect crystal's. Glassy ones have 0.15 to 0.4 of it, and some lie between.", "The hybrid's gaps of these glasses can miss those of real films by about 2 eV either way. Silica's is 9.9 eV against a measured 8.9 (Afanas'ev and Stesmans, 2000), and MgO's barriers on GaN are 2.3 eV for holes and 0.1 for electrons, against a measured 1.2 and 2.8 (Supardan and colleagues, 2019)."], "against_photoemission": "This very pair wasn't compared. In the check's SiO₂ on GaN, the barrier for holes is within 0.1 eV of the median of 2 series of measurements (whose values span 1.2 eV). This design may miss by another amount.", "quench_ps": 13.8, "partly_crystallised": false, "strongest_bragg_peak_of_the_cations": 0.26, "barriers_ev": {"electrons": 4.345, "holes": 1.022}, "r2scan_gap_at_one_k_point_ev": 0.086, "largest_force_left_ev_angstrom": 0.053, "structure_from_learned_potential": {"lattice_angstrom": [[9.567, 5.524, 0.0], [-9.567, 5.524, 0.0], [0.0, 0.0, 47.859]], "sites_fractional": [["Ga", 0.9986, 0.4996, 0.5867], ["Ga", 0.1705, 0.8344, 0.5858], ["Ga", 0.0034, 0.9993, 0.5827], ["Ga", 0.1637, 0.3354, 0.589], ["Ga", 0.3268, 0.6624, 0.59], ["Ga", 0.3344, 0.1616, 0.586], ["Ga", 0.4953, 0.4927, 0.5869], ["Ga", 0.6713, 0.8335, 0.5845], ["Ga", 0.5013, 0.9925, 0.5879], ["Ga", 0.6673, 0.3331, 0.5868], ["Ga", 0.8404, 0.6676, 0.5872], ["Ga", 0.8409, 0.1711, 0.5834], ["N", 0.1655, 0.6671, 0.5727], ["N", 0.3397, 0.9985, 0.5727], ["N", 0.1694, 0.17, 0.5741], ["N", 0.3343, 0.5001, 0.5743], ["N", 0.4987, 0.8251, 0.5734], ["N", 0.5002, 0.332, 0.5724], ["N", 0.6679, 0.6622, 0.5753], ["N", 0.8355, 0.9981, 0.5709], ["N", 0.6672, 0.1643, 0.5743], ["N", 0.8322, 0.499, 0.5733], ["N", 0.0019, 0.8332, 0.5713], ["N", 0.0045, 0.3383, 0.5712], ["Ga", 0.1668, 0.6665, 0.5324], ["Ga", 0.3344, 0.9995, 0.5322], ["Ga", 0.1679, 0.1688, 0.5324], ["Ga", 0.3332, 0.5007, 0.5332], ["Ga", 0.4984, 0.8314, 0.5326], ["Ga", 0.5002, 0.3335, 0.532], ["Ga", 0.6669, 0.6654, 0.5327], ["Ga", 0.8334, 0.9997, 0.5308], ["Ga", 0.6658, 0.166, 0.5326], ["Ga", 0.8337, 0.4998, 0.5324], ["Ga", 0.0004, 0.8327, 0.5313], ["Ga", 0.0018, 0.3351, 0.5316], ["N", 0.0, 0.5, 0.5186], ["N", 0.1667, 0.8333, 0.5186], ["N", 0.0, 0.0, 0.5186], ["N", 0.1667, 0.3333, 0.5186], ["N", 0.3333, 0.6667, 0.5186], ["N", 0.3333, 0.1667, 0.5186], ["N", 0.5, 0.5, 0.5186], ["N", 0.6667, 0.8333, 0.5186], ["N", 0.5, 0.0, 0.5186], ["N", 0.6667, 0.3333, 0.5186], ["N", 0.8333, 0.6667, 0.5186], ["N", 0.8333, 0.1667, 0.5186], ["Ga", 0.0, 0.5, 0.4777], ["Ga", 0.1667, 0.8333, 0.4777], ["Ga", 0.0, 0.0, 0.4777], ["Ga", 0.1667, 0.3333, 0.4777], ["Ga", 0.3333, 0.6667, 0.4777], ["Ga", 0.3333, 0.1667, 0.4777], ["Ga", 0.5, 0.5, 0.4777], ["Ga", 0.6667, 0.8333, 0.4777], ["Ga", 0.5, 0.0, 0.4777], ["Ga", 0.6667, 0.3333, 0.4777], ["Ga", 0.8333, 0.6667, 0.4777], ["Ga", 0.8333, 0.1667, 0.4777], ["N", 0.1667, 0.6667, 0.4643], ["N", 0.3333, 1.0, 0.4643], ["N", 0.1667, 0.1667, 0.4643], ["N", 0.3333, 0.5, 0.4643], ["N", 0.5, 0.8333, 0.4643], ["N", 0.5, 0.3333, 0.4643], ["N", 0.6667, 0.6667, 0.4643], ["N", 0.8333, 1.0, 0.4643], ["N", 0.6667, 0.1667, 0.4643], ["N", 0.8333, 0.5, 0.4643], ["N", 0.0, 0.8333, 0.4643], ["N", 1.0, 0.3333, 0.4643], ["Ga", 0.1667, 0.6667, 0.4235], ["Ga", 0.3333, 1.0, 0.4235], ["Ga", 0.1667, 0.1667, 0.4235], ["Ga", 0.3333, 0.5, 0.4235], ["Ga", 0.5, 0.8333, 0.4235], ["Ga", 0.5, 0.3333, 0.4235], ["Ga", 0.6667, 0.6667, 0.4235], ["Ga", 0.8333, 1.0, 0.4235], ["Ga", 0.6667, 0.1667, 0.4235], ["Ga", 0.8333, 0.5, 0.4235], ["Ga", 0.0, 0.8333, 0.4235], ["Ga", 1.0, 0.3333, 0.4235], ["N", 0.0, 0.5, 0.4101], ["N", 0.1667, 0.8333, 0.4101], ["N", 0.0, 0.0, 0.4101], ["N", 0.1667, 0.3333, 0.4101], ["N", 0.3333, 0.6667, 0.4101], ["N", 0.3333, 0.1667, 0.4101], ["N", 0.5, 0.5, 0.4101], ["N", 0.6667, 0.8333, 0.4101], ["N", 0.5, 0.0, 0.4101], ["N", 0.6667, 0.3333, 0.4101], ["N", 0.8333, 0.6667, 0.4101], ["N", 0.8333, 0.1667, 0.4101], ["Ga", 0.0, 0.5, 0.3692], ["Ga", 0.1667, 0.8333, 0.3692], ["Ga", 0.0, 0.0, 0.3692], ["Ga", 0.1667, 0.3333, 0.3692], ["Ga", 0.3333, 0.6667, 0.3692], ["Ga", 0.3333, 0.1667, 0.3692], ["Ga", 0.5, 0.5, 0.3692], ["Ga", 0.6667, 0.8333, 0.3692], ["Ga", 0.5, 0.0, 0.3692], ["Ga", 0.6667, 0.3333, 0.3692], ["Ga", 0.8333, 0.6667, 0.3692], ["Ga", 0.8333, 0.1667, 0.3692], ["N", 0.1667, 0.6667, 0.3558], ["N", 0.3333, 1.0, 0.3558], ["N", 0.1667, 0.1667, 0.3558], ["N", 0.3333, 0.5, 0.3558], ["N", 0.5, 0.8333, 0.3558], ["N", 0.5, 0.3333, 0.3558], ["N", 0.6667, 0.6667, 0.3558], ["N", 0.8333, 1.0, 0.3558], ["N", 0.6667, 0.1667, 0.3558], ["N", 0.8333, 0.5, 0.3558], ["N", 0.0, 0.8333, 0.3558], ["N", 1.0, 0.3333, 0.3558], ["H", 0.3333, 1.0, 0.3345], ["H", 0.1667, 0.1667, 0.3345], ["H", 0.3333, 0.5, 0.3345], ["H", 0.5, 0.8333, 0.3345], ["H", 0.6667, 0.6667, 0.3345], ["H", 0.6667, 0.1667, 0.3345], ["H", 0.8333, 0.5, 0.3345], ["H", 0.0, 0.8333, 0.3345], ["H", 1.0, 0.3333, 0.3345], ["Ga", 0.0045, 0.5053, 0.0023], ["Ga", 0.1652, 0.8383, 0.0026], ["Ga", 0.0026, 0.0064, 0.0031], ["Ga", 0.1653, 0.3309, 0.9967], ["Ga", 0.3297, 0.6622, 0.0025], ["Ga", 0.3323, 0.1656, 0.9978], ["Ga", 0.5038, 0.5024, 0.0002], ["Ga", 0.6711, 0.8379, 0.0014], ["Ga", 0.4888, 0.9842, 0.0006], ["Ga", 0.668, 0.3297, 0.0018], ["Ga", 0.8348, 0.6716, 0.0033], ["Ga", 0.8316, 0.1783, 0.0001], ["N", 0.1666, 0.6707, 0.0148], ["N", 0.3344, 0.0038, 0.014], ["N", 0.1715, 0.1712, 0.0132], ["N", 0.3336, 0.4932, 0.013], ["N", 0.5008, 0.8257, 0.0147], ["N", 0.5025, 0.3335, 0.0119], ["N", 0.6674, 0.6692, 0.0146], ["N", 0.8336, 0.0109, 0.0135], ["N", 0.6555, 0.1572, 0.0135], ["N", 0.8333, 0.5002, 0.013], ["N", 0.9985, 0.835, 0.0154], ["N", 0.0035, 0.3379, 0.013], ["Ga", 0.167, 0.6675, 0.0553], ["Ga", 0.3342, 0.0017, 0.0545], ["Ga", 0.1686, 0.1685, 0.054], ["Ga", 0.3329, 0.4978, 0.054], ["Ga", 0.5004, 0.8324, 0.0551], ["Ga", 0.4994, 0.3328, 0.0538], ["Ga", 0.6659, 0.6668, 0.055], ["Ga", 0.8331, 0.0016, 0.0545], ["Ga", 0.6649, 0.1645, 0.0546], ["Ga", 0.8334, 0.4999, 0.055], ["Ga", 0.0003, 0.8338, 0.0556], ["Ga", 0.0015, 0.3333, 0.0542], ["N", 0.0, 0.5, 0.0676], ["N", 0.1667, 0.8333, 0.0676], ["N", 0.0, 0.0, 0.0676], ["N", 0.1667, 0.3333, 0.0676], ["N", 0.3333, 0.6667, 0.0676], ["N", 0.3333, 0.1667, 0.0676], ["N", 0.5, 0.5, 0.0676], ["N", 0.6667, 0.8333, 0.0676], ["N", 0.5, 0.0, 0.0676], ["N", 0.6667, 0.3333, 0.0676], ["N", 0.8333, 0.6667, 0.0676], ["N", 0.8333, 0.1667, 0.0676], ["Ga", 0.0, 0.5, 0.1085], ["Ga", 0.1667, 0.8333, 0.1085], ["Ga", 0.0, 0.0, 0.1085], ["Ga", 0.1667, 0.3333, 0.1085], ["Ga", 0.3333, 0.6667, 0.1085], ["Ga", 0.3333, 0.1667, 0.1085], ["Ga", 0.5, 0.5, 0.1085], ["Ga", 0.6667, 0.8333, 0.1085], ["Ga", 0.5, 0.0, 0.1085], ["Ga", 0.6667, 0.3333, 0.1085], ["Ga", 0.8333, 0.6667, 0.1085], ["Ga", 0.8333, 0.1667, 0.1085], ["N", 0.1667, 0.6667, 0.1219], ["N", 0.3333, 1.0, 0.1219], ["N", 0.1667, 0.1667, 0.1219], ["N", 0.3333, 0.5, 0.1219], ["N", 0.5, 0.8333, 0.1219], ["N", 0.5, 0.3333, 0.1219], ["N", 0.6667, 0.6667, 0.1219], ["N", 0.8333, 1.0, 0.1219], ["N", 0.6667, 0.1667, 0.1219], ["N", 0.8333, 0.5, 0.1219], ["N", 0.0, 0.8333, 0.1219], ["N", 1.0, 0.3333, 0.1219], ["Ga", 0.1667, 0.6667, 0.1628], ["Ga", 0.3333, 1.0, 0.1628], ["Ga", 0.1667, 0.1667, 0.1628], ["Ga", 0.3333, 0.5, 0.1628], ["Ga", 0.5, 0.8333, 0.1628], ["Ga", 0.5, 0.3333, 0.1628], ["Ga", 0.6667, 0.6667, 0.1628], ["Ga", 0.8333, 1.0, 0.1628], ["Ga", 0.6667, 0.1667, 0.1628], ["Ga", 0.8333, 0.5, 0.1628], ["Ga", 0.0, 0.8333, 0.1628], ["Ga", 1.0, 0.3333, 0.1628], ["N", 0.0, 0.5, 0.1762], ["N", 0.1667, 0.8333, 0.1762], ["N", 0.0, 0.0, 0.1762], ["N", 0.1667, 0.3333, 0.1762], ["N", 0.3333, 0.6667, 0.1762], ["N", 0.3333, 0.1667, 0.1762], ["N", 0.5, 0.5, 0.1762], ["N", 0.6667, 0.8333, 0.1762], ["N", 0.5, 0.0, 0.1762], ["N", 0.6667, 0.3333, 0.1762], ["N", 0.8333, 0.6667, 0.1762], ["N", 0.8333, 0.1667, 0.1762], ["Ga", 0.0, 0.5, 0.2171], ["Ga", 0.1667, 0.8333, 0.2171], ["Ga", 0.0, 0.0, 0.2171], ["Ga", 0.1667, 0.3333, 0.2171], ["Ga", 0.3333, 0.6667, 0.2171], ["Ga", 0.3333, 0.1667, 0.2171], ["Ga", 0.5, 0.5, 0.2171], ["Ga", 0.6667, 0.8333, 0.2171], ["Ga", 0.5, 0.0, 0.2171], ["Ga", 0.6667, 0.3333, 0.2171], ["Ga", 0.8333, 0.6667, 0.2171], ["Ga", 0.8333, 0.1667, 0.2171], ["N", 0.1667, 0.6667, 0.2304], ["N", 0.3333, 1.0, 0.2304], ["N", 0.1667, 0.1667, 0.2304], ["N", 0.3333, 0.5, 0.2304], ["N", 0.5, 0.8333, 0.2304], ["N", 0.5, 0.3333, 0.2304], ["N", 0.6667, 0.6667, 0.2304], ["N", 0.8333, 1.0, 0.2304], ["N", 0.6667, 0.1667, 0.2304], ["N", 0.8333, 0.5, 0.2304], ["N", 0.0, 0.8333, 0.2304], ["N", 1.0, 0.3333, 0.2304], ["H", 0.3333, 1.0, 0.2518], ["H", 0.1667, 0.1667, 0.2518], ["H", 0.3333, 0.5, 0.2518], ["H", 0.5, 0.8333, 0.2518], ["H", 0.6667, 0.6667, 0.2518], ["H", 0.6667, 0.1667, 0.2518], ["H", 0.8333, 0.5, 0.2518], ["H", 0.0, 0.8333, 0.2518], ["H", 1.0, 0.3333, 0.2518], ["O", 0.2503, 0.4865, 0.7168], ["O", 0.6498, 0.5094, 0.7667], ["O", 0.5604, 0.1526, 0.775], ["O", 0.2601, 0.6444, 0.6261], ["Si", 0.1358, 0.4932, 0.637], ["O", 0.7182, 0.4334, 0.9558], ["O", 0.153, 0.6939, 0.7619], ["O", 0.5024, 0.5396, 0.727], ["Si", 0.4054, 0.5115, 0.8672], ["O", 0.7262, 0.9074, 0.6245], ["O", 0.9209, 0.2105, 0.9178], ["O", 0.0755, 0.4383, 0.7739], ["O", 0.9863, 0.9796, 0.966], ["O", 0.7373, 0.0239, 0.7096], ["Si", 0.6063, 0.1011, 0.8566], ["Si", 0.6904, 0.2185, 0.7958], ["Sr", 0.7862, 0.8094, 0.6924], ["Si", 0.4938, 0.2954, 0.6374], ["Si", 0.0359, 0.5315, 0.7539], ["Si", 0.2249, 0.7234, 0.8183], ["Si", 0.1146, 0.9375, 0.6971], ["O", 0.2395, 0.7265, 0.9284], ["Si", 0.4354, 0.123, 0.691], ["O", 0.889, 0.0624, 0.6674], ["Si", 0.0187, 0.844, 0.6355], ["O", 0.7366, 0.7603, 0.7432], ["O", 0.2637, 0.5845, 0.9676], ["O", 0.1366, 0.5806, 0.8356], ["O", 0.2654, 0.1556, 0.8651], ["O", 0.843, 0.759, 0.8683], ["Sr", 0.8012, 0.4726, 0.672], ["O", 0.4692, 0.7531, 0.7125], ["O", 0.8204, 0.6955, 0.9628], ["Si", 0.0984, 0.4254, 0.7025], ["O", 0.8415, 0.3878, 0.9139], ["Si", 0.5244, 0.5784, 0.6502], ["O", 0.003, 0.3837, 0.873], ["O", 0.4773, 0.4101, 0.8629], ["O", 0.7377, 0.1761, 0.8783], ["Si", 0.9952, 0.2833, 0.7887], ["O", 0.1595, 0.2505, 0.9036], ["O", 0.9896, 0.4771, 0.6247], ["Si", 0.8932, 0.9025, 0.849], ["O", 0.7527, 0.571, 0.7133], ["O", 0.4353, 0.253, 0.908], ["Si", 0.8505, 0.8599, 0.9522], ["O", 0.5099, 0.1712, 0.8633], ["O", 0.9988, 0.2555, 0.7062], ["O", 0.4719, 0.171, 0.7237], ["O", 0.8557, 0.6476, 0.8038], ["O", 0.3764, 0.0064, 0.927], ["O", 0.6943, 0.6005, 0.9143], ["O", 0.8253, 0.2179, 0.7829], ["Si", 0.1634, 0.8407, 0.7515], ["Si", 0.1405, 0.1128, 0.8871], ["O", 0.2679, 0.0526, 0.6863], ["Si", 0.105, 0.4266, 0.8454], ["O", 0.1114, 0.4822, 0.6709], ["O", 0.7999, 0.2649, 0.968], ["O", 0.3828, 0.8012, 0.815], ["Si", 0.1571, 0.5752, 0.9437], ["Si", 0.3286, 0.1247, 0.928], ["O", 0.7035, 0.8481, 0.9625], ["O", 0.6475, 0.3423, 0.625], ["O", 0.9986, 0.5223, 0.9595], ["O", 0.1337, 0.831, 0.7185], ["Si", 0.3018, 0.8728, 0.9468], ["O", 0.4731, 0.438, 0.6291], ["O", 0.5041, 0.9427, 0.6247], ["O", 0.4288, 0.8856, 0.9666], ["Si", 0.4297, 0.2529, 0.8733], ["O", 0.3403, 0.177, 0.9599], ["Si", 0.4131, 0.5872, 0.7081], ["O", 0.4847, 0.0085, 0.6866], ["Si", 0.7733, 0.5094, 0.7838], ["Si", 0.8808, 0.0402, 0.6345], ["O", 0.9718, 0.9033, 0.8212], ["Si", 0.665, 0.595, 0.7371], ["Si", 0.9977, 0.7959, 0.8022], ["O", 0.1322, 0.4566, 0.9224], ["O", 0.0146, 0.3124, 0.8227], ["Sr", 0.8915, 0.0016, 0.7506], ["O", 0.172, 0.0393, 0.9139], ["O", 0.595, 0.8717, 0.6715], ["O", 0.7496, 0.9044, 0.8425], ["O", 0.5423, 0.5308, 0.9616], ["O", 0.1265, 0.7912, 0.8176], ["O", 0.0453, 0.8544, 0.7708], ["O", 0.1638, 0.8781, 0.6224], ["Si", 0.8483, 0.1573, 0.6894], ["O", 0.5047, 0.2642, 0.6707], ["O", 0.0254, 0.497, 0.721], ["Si", 0.8391, 0.392, 0.947], ["O", 0.651, 0.8029, 0.8917], ["O", 0.8699, 0.86, 0.9194], ["O", 0.9939, 0.0278, 0.8707], ["O", 0.6538, 0.1299, 0.8249], ["O", 0.4993, 0.6633, 0.8505], ["O", 0.0421, 0.178, 0.78], ["Si", 0.6829, 0.5566, 0.9466], ["Si", 0.7632, 0.7495, 0.8967], ["O", 0.1699, 0.8497, 0.9649], ["O", 0.3114, 0.9715, 0.7599], ["O", 0.0204, 0.8431, 0.6694], ["O", 0.1091, 0.2773, 0.9602], ["O", 0.721, 0.3744, 0.8043], ["O", 0.987, 0.9788, 0.6249], ["O", 0.6742, 0.6201, 0.6606], ["O", 0.8878, 0.7012, 0.6245], ["O", 0.2501, 0.4325, 0.853], ["O", 0.4152, 0.548, 0.6751], ["Si", 0.5659, 0.8553, 0.639], ["O", 0.791, 0.2519, 0.6784], ["Si", 0.8771, 0.287, 0.8934], ["Si", 0.4709, 0.0661, 0.7481], ["Si", 0.6005, 0.8246, 0.8591], ["O", 0.1722, 0.3753, 0.6261], ["O", 0.9041, 0.1742, 0.6187], ["O", 0.5269, 0.9685, 0.7363], ["Sr", 0.48, 0.7103, 0.9314], ["Si", 0.5549, 0.925, 0.7039], ["O", 0.5114, 0.6912, 0.6289], ["Si", 0.0857, 0.2921, 0.9274], ["O", 0.0186, 0.9843, 0.7123], ["O", 0.8868, 0.5091, 0.763], ["O", 0.543, 0.9334, 0.864], ["O", 0.4016, 0.5423, 0.8993], ["O", 0.3608, 0.1679, 0.6236]]}, "structure_after_r2scan": {"lattice_angstrom": [[9.567, 5.524, 0.0], [-9.567, 5.524, 0.0], [0.0, 0.0, 47.859]], "sites_fractional": [["Ga", 0.998, 0.4991, 0.5865], ["Ga", 0.169, 0.8342, 0.5859], ["Ga", 0.0014, 0.9985, 0.583], ["Ga", 0.1626, 0.3345, 0.5884], ["Ga", 0.3258, 0.6612, 0.5897], ["Ga", 0.3339, 0.1616, 0.5858], ["Ga", 0.4949, 0.4928, 0.5869], ["Ga", 0.6697, 0.8331, 0.5845], ["Ga", 0.4996, 0.9915, 0.5876], ["Ga", 0.6664, 0.3329, 0.5868], ["Ga", 0.8396, 0.6671, 0.587], ["Ga", 0.8398, 0.1704, 0.5834], ["N", 0.1648, 0.6672, 0.5727], ["N", 0.3383, 0.998, 0.5726], ["N", 0.168, 0.1686, 0.574], ["N", 0.3338, 0.4994, 0.5741], ["N", 0.4978, 0.8242, 0.5731], ["N", 0.4997, 0.3323, 0.5723], ["N", 0.6671, 0.6622, 0.5752], ["N", 0.8343, 0.9974, 0.5708], ["N", 0.666, 0.1637, 0.5743], ["N", 0.8314, 0.4985, 0.5732], ["N", 0.0009, 0.8334, 0.5713], ["N", 0.0033, 0.3374, 0.571], ["Ga", 0.1666, 0.6667, 0.5325], ["Ga", 0.3342, 0.9994, 0.5322], ["Ga", 0.1675, 0.1685, 0.5325], ["Ga", 0.3333, 0.5007, 0.5332], ["Ga", 0.4983, 0.8313, 0.5325], ["Ga", 0.5002, 0.3336, 0.5321], ["Ga", 0.6667, 0.6654, 0.5328], ["Ga", 0.8334, 0.9997, 0.5309], ["Ga", 0.6657, 0.166, 0.5327], ["Ga", 0.8336, 0.4998, 0.5325], ["Ga", 0.0003, 0.8328, 0.5314], ["Ga", 0.0016, 0.335, 0.5315], ["N", 0.0, 0.5, 0.5186], ["N", 0.1667, 0.8333, 0.5186], ["N", 0.0, 0.0, 0.5186], ["N", 0.1667, 0.3333, 0.5186], ["N", 0.3333, 0.6667, 0.5186], ["N", 0.3333, 0.1667, 0.5186], ["N", 0.5, 0.5, 0.5186], ["N", 0.6667, 0.8333, 0.5186], ["N", 0.5, 0.0, 0.5186], ["N", 0.6667, 0.3333, 0.5186], ["N", 0.8333, 0.6667, 0.5186], ["N", 0.8333, 0.1667, 0.5186], ["Ga", 0.0, 0.5, 0.4777], ["Ga", 0.1667, 0.8333, 0.4777], ["Ga", 0.0, 0.0, 0.4777], ["Ga", 0.1667, 0.3333, 0.4777], ["Ga", 0.3333, 0.6667, 0.4777], ["Ga", 0.3333, 0.1667, 0.4777], ["Ga", 0.5, 0.5, 0.4777], ["Ga", 0.6667, 0.8333, 0.4777], ["Ga", 0.5, 0.0, 0.4777], ["Ga", 0.6667, 0.3333, 0.4777], ["Ga", 0.8333, 0.6667, 0.4777], ["Ga", 0.8333, 0.1667, 0.4777], ["N", 0.1667, 0.6667, 0.4643], ["N", 0.3333, 1.0, 0.4643], ["N", 0.1667, 0.1667, 0.4643], ["N", 0.3333, 0.5, 0.4643], ["N", 0.5, 0.8333, 0.4643], ["N", 0.5, 0.3333, 0.4643], ["N", 0.6667, 0.6667, 0.4643], ["N", 0.8333, 1.0, 0.4643], ["N", 0.6667, 0.1667, 0.4643], ["N", 0.8333, 0.5, 0.4643], ["N", 0.0, 0.8333, 0.4643], ["N", 1.0, 0.3333, 0.4643], ["Ga", 0.1667, 0.6667, 0.4235], ["Ga", 0.3333, 1.0, 0.4235], ["Ga", 0.1667, 0.1667, 0.4235], ["Ga", 0.3333, 0.5, 0.4235], ["Ga", 0.5, 0.8333, 0.4235], ["Ga", 0.5, 0.3333, 0.4235], ["Ga", 0.6667, 0.6667, 0.4235], ["Ga", 0.8333, 1.0, 0.4235], ["Ga", 0.6667, 0.1667, 0.4235], ["Ga", 0.8333, 0.5, 0.4235], ["Ga", 0.0, 0.8333, 0.4235], ["Ga", 1.0, 0.3333, 0.4235], ["N", 0.0, 0.5, 0.4101], ["N", 0.1667, 0.8333, 0.4101], ["N", 0.0, 0.0, 0.4101], ["N", 0.1667, 0.3333, 0.4101], ["N", 0.3333, 0.6667, 0.4101], ["N", 0.3333, 0.1667, 0.4101], ["N", 0.5, 0.5, 0.4101], ["N", 0.6667, 0.8333, 0.4101], ["N", 0.5, 0.0, 0.4101], ["N", 0.6667, 0.3333, 0.4101], ["N", 0.8333, 0.6667, 0.4101], ["N", 0.8333, 0.1667, 0.4101], ["Ga", 0.0, 0.5, 0.3692], ["Ga", 0.1667, 0.8333, 0.3692], ["Ga", 0.0, 0.0, 0.3692], ["Ga", 0.1667, 0.3333, 0.3692], ["Ga", 0.3333, 0.6667, 0.3692], ["Ga", 0.3333, 0.1667, 0.3692], ["Ga", 0.5, 0.5, 0.3692], ["Ga", 0.6667, 0.8333, 0.3692], ["Ga", 0.5, 0.0, 0.3692], ["Ga", 0.6667, 0.3333, 0.3692], ["Ga", 0.8333, 0.6667, 0.3692], ["Ga", 0.8333, 0.1667, 0.3692], ["N", 0.1667, 0.6667, 0.3558], ["N", 0.3333, 1.0, 0.3558], ["N", 0.1667, 0.1667, 0.3558], ["N", 0.3333, 0.5, 0.3558], ["N", 0.5, 0.8333, 0.3558], ["N", 0.5, 0.3333, 0.3558], ["N", 0.6667, 0.6667, 0.3558], ["N", 0.8333, 1.0, 0.3558], ["N", 0.6667, 0.1667, 0.3558], ["N", 0.8333, 0.5, 0.3558], ["N", 0.0, 0.8333, 0.3558], ["N", 1.0, 0.3333, 0.3558], ["H", 0.3333, 1.0, 0.3345], ["H", 0.1667, 0.1667, 0.3345], ["H", 0.3333, 0.5, 0.3345], ["H", 0.5, 0.8333, 0.3345], ["H", 0.6667, 0.6667, 0.3345], ["H", 0.6667, 0.1667, 0.3345], ["H", 0.8333, 0.5, 0.3345], ["H", 0.0, 0.8333, 0.3345], ["H", 1.0, 0.3333, 0.3345], ["Ga", 0.0037, 0.5064, 0.002], ["Ga", 0.1649, 0.8394, 0.0019], ["Ga", 0.0022, 0.0072, 0.0023], ["Ga", 0.1637, 0.3312, 0.9961], ["Ga", 0.3286, 0.6622, 0.0021], ["Ga", 0.3325, 0.1669, 0.9973], ["Ga", 0.5028, 0.5031, 0.9998], ["Ga", 0.6707, 0.8389, 0.0009], ["Ga", 0.4884, 0.9855, 0.9998], ["Ga", 0.6675, 0.3302, 0.001], ["Ga", 0.8342, 0.6724, 0.0028], ["Ga", 0.8309, 0.1791, 0.9994], ["N", 0.166, 0.6716, 0.0145], ["N", 0.334, 0.0045, 0.0137], ["N", 0.1709, 0.1719, 0.0128], ["N", 0.3324, 0.4937, 0.0127], ["N", 0.4997, 0.8266, 0.0141], ["N", 0.5023, 0.3344, 0.0117], ["N", 0.6673, 0.6701, 0.0144], ["N", 0.8334, 0.0118, 0.0132], ["N", 0.6552, 0.158, 0.0132], ["N", 0.8329, 0.5013, 0.0128], ["N", 0.9983, 0.8359, 0.015], ["N", 0.0026, 0.3389, 0.0127], ["Ga", 0.1668, 0.6677, 0.0551], ["Ga", 0.3341, 0.0018, 0.0542], ["Ga", 0.1685, 0.1686, 0.0537], ["Ga", 0.3327, 0.4977, 0.0538], ["Ga", 0.5003, 0.8327, 0.0547], ["Ga", 0.4994, 0.3329, 0.0536], ["Ga", 0.6659, 0.667, 0.0548], ["Ga", 0.8331, 0.0019, 0.0543], ["Ga", 0.6647, 0.1645, 0.0544], ["Ga", 0.8333, 0.5001, 0.0548], ["Ga", 0.0003, 0.8339, 0.0553], ["Ga", 0.0013, 0.3334, 0.054], ["N", 0.0, 0.5, 0.0676], ["N", 0.1667, 0.8333, 0.0676], ["N", 0.0, 0.0, 0.0676], ["N", 0.1667, 0.3333, 0.0676], ["N", 0.3333, 0.6667, 0.0676], ["N", 0.3333, 0.1667, 0.0676], ["N", 0.5, 0.5, 0.0676], ["N", 0.6667, 0.8333, 0.0676], ["N", 0.5, 0.0, 0.0676], ["N", 0.6667, 0.3333, 0.0676], ["N", 0.8333, 0.6667, 0.0676], ["N", 0.8333, 0.1667, 0.0676], ["Ga", 0.0, 0.5, 0.1085], ["Ga", 0.1667, 0.8333, 0.1085], ["Ga", 0.0, 0.0, 0.1085], ["Ga", 0.1667, 0.3333, 0.1085], ["Ga", 0.3333, 0.6667, 0.1085], ["Ga", 0.3333, 0.1667, 0.1085], ["Ga", 0.5, 0.5, 0.1085], ["Ga", 0.6667, 0.8333, 0.1085], ["Ga", 0.5, 0.0, 0.1085], ["Ga", 0.6667, 0.3333, 0.1085], ["Ga", 0.8333, 0.6667, 0.1085], ["Ga", 0.8333, 0.1667, 0.1085], ["N", 0.1667, 0.6667, 0.1219], ["N", 0.3333, 1.0, 0.1219], ["N", 0.1667, 0.1667, 0.1219], ["N", 0.3333, 0.5, 0.1219], ["N", 0.5, 0.8333, 0.1219], ["N", 0.5, 0.3333, 0.1219], ["N", 0.6667, 0.6667, 0.1219], ["N", 0.8333, 1.0, 0.1219], ["N", 0.6667, 0.1667, 0.1219], ["N", 0.8333, 0.5, 0.1219], ["N", 0.0, 0.8333, 0.1219], ["N", 1.0, 0.3333, 0.1219], ["Ga", 0.1667, 0.6667, 0.1628], ["Ga", 0.3333, 1.0, 0.1628], ["Ga", 0.1667, 0.1667, 0.1628], ["Ga", 0.3333, 0.5, 0.1628], ["Ga", 0.5, 0.8333, 0.1628], ["Ga", 0.5, 0.3333, 0.1628], ["Ga", 0.6667, 0.6667, 0.1628], ["Ga", 0.8333, 1.0, 0.1628], ["Ga", 0.6667, 0.1667, 0.1628], ["Ga", 0.8333, 0.5, 0.1628], ["Ga", 0.0, 0.8333, 0.1628], ["Ga", 1.0, 0.3333, 0.1628], ["N", 0.0, 0.5, 0.1762], ["N", 0.1667, 0.8333, 0.1762], ["N", 0.0, 0.0, 0.1762], ["N", 0.1667, 0.3333, 0.1762], ["N", 0.3333, 0.6667, 0.1762], ["N", 0.3333, 0.1667, 0.1762], ["N", 0.5, 0.5, 0.1762], ["N", 0.6667, 0.8333, 0.1762], ["N", 0.5, 0.0, 0.1762], ["N", 0.6667, 0.3333, 0.1762], ["N", 0.8333, 0.6667, 0.1762], ["N", 0.8333, 0.1667, 0.1762], ["Ga", 0.0, 0.5, 0.2171], ["Ga", 0.1667, 0.8333, 0.2171], ["Ga", 0.0, 0.0, 0.2171], ["Ga", 0.1667, 0.3333, 0.2171], ["Ga", 0.3333, 0.6667, 0.2171], ["Ga", 0.3333, 0.1667, 0.2171], ["Ga", 0.5, 0.5, 0.2171], ["Ga", 0.6667, 0.8333, 0.2171], ["Ga", 0.5, 0.0, 0.2171], ["Ga", 0.6667, 0.3333, 0.2171], ["Ga", 0.8333, 0.6667, 0.2171], ["Ga", 0.8333, 0.1667, 0.2171], ["N", 0.1667, 0.6667, 0.2304], ["N", 0.3333, 1.0, 0.2304], ["N", 0.1667, 0.1667, 0.2304], ["N", 0.3333, 0.5, 0.2304], ["N", 0.5, 0.8333, 0.2304], ["N", 0.5, 0.3333, 0.2304], ["N", 0.6667, 0.6667, 0.2304], ["N", 0.8333, 1.0, 0.2304], ["N", 0.6667, 0.1667, 0.2304], ["N", 0.8333, 0.5, 0.2304], ["N", 0.0, 0.8333, 0.2304], ["N", 1.0, 0.3333, 0.2304], ["H", 0.3333, 1.0, 0.2518], ["H", 0.1667, 0.1667, 0.2518], ["H", 0.3333, 0.5, 0.2518], ["H", 0.5, 0.8333, 0.2518], ["H", 0.6667, 0.6667, 0.2518], ["H", 0.6667, 0.1667, 0.2518], ["H", 0.8333, 0.5, 0.2518], ["H", 0.0, 0.8333, 0.2518], ["H", 1.0, 0.3333, 0.2518], ["O", 0.2444, 0.4798, 0.7164], ["O", 0.6497, 0.5158, 0.7678], ["O", 0.561, 0.1546, 0.7743], ["O", 0.2576, 0.64, 0.6256], ["Si", 0.1331, 0.4894, 0.6369], ["O", 0.7154, 0.4353, 0.9556], ["O", 0.1472, 0.6955, 0.7611], ["O", 0.4994, 0.5433, 0.7279], ["Si", 0.4014, 0.5153, 0.8669], ["O", 0.721, 0.9078, 0.6242], ["O", 0.9167, 0.2144, 0.9174], ["O", 0.0709, 0.439, 0.7726], ["O", 0.9852, 0.9809, 0.9653], ["O", 0.7283, 0.0222, 0.7097], ["Si", 0.6017, 0.1049, 0.8563], ["Si", 0.6888, 0.2186, 0.7957], ["Sr", 0.78, 0.8096, 0.693], ["Si", 0.4921, 0.2944, 0.6377], ["Si", 0.0312, 0.5334, 0.7534], ["Si", 0.2276, 0.7366, 0.821], ["Si", 0.1097, 0.9403, 0.6973], ["O", 0.238, 0.7291, 0.9276], ["Si", 0.429, 0.1201, 0.6911], ["O", 0.8816, 0.0601, 0.6676], ["Si", 0.0151, 0.8429, 0.6359], ["O", 0.7345, 0.7656, 0.7436], ["O", 0.2634, 0.5891, 0.967], ["O", 0.1358, 0.5915, 0.837], ["O", 0.2597, 0.1583, 0.8645], ["O", 0.8363, 0.7594, 0.8679], ["Sr", 0.7961, 0.4708, 0.6725], ["O", 0.4582, 0.7494, 0.7116], ["O", 0.8187, 0.6966, 0.9622], ["Si", 0.0925, 0.423, 0.7026], ["O", 0.8389, 0.3935, 0.9138], ["Si", 0.5224, 0.5766, 0.6506], ["O", 0.9982, 0.389, 0.8729], ["O", 0.4718, 0.4131, 0.8619], ["O", 0.7329, 0.1838, 0.8779], ["Si", 0.9939, 0.2879, 0.7889], ["O", 0.1536, 0.255, 0.9024], ["O", 0.9881, 0.4751, 0.6242], ["Si", 0.8872, 0.9042, 0.849], ["O", 0.7461, 0.5758, 0.7137], ["O", 0.431, 0.2552, 0.9072], ["Si", 0.8488, 0.8608, 0.9518], ["O", 0.5042, 0.1748, 0.8619], ["O", 0.989, 0.2538, 0.7063], ["O", 0.4671, 0.1689, 0.7237], ["O", 0.8605, 0.6472, 0.8043], ["O", 0.3693, 0.0061, 0.9251], ["O", 0.6904, 0.6015, 0.914], ["O", 0.8235, 0.2186, 0.7825], ["Si", 0.1581, 0.8431, 0.7518], ["Si", 0.1359, 0.1163, 0.8868], ["O", 0.2624, 0.054, 0.6857], ["Si", 0.1024, 0.4353, 0.8457], ["O", 0.1074, 0.4764, 0.6706], ["O", 0.7985, 0.2674, 0.9675], ["O", 0.3843, 0.8128, 0.8166], ["Si", 0.1556, 0.5789, 0.9434], ["Si", 0.3254, 0.127, 0.9273], ["O", 0.7017, 0.8491, 0.962], ["O", 0.6454, 0.3421, 0.6249], ["O", 0.997, 0.5256, 0.9592], ["O", 0.1293, 0.835, 0.7187], ["Si", 0.3006, 0.8761, 0.9459], ["O", 0.4723, 0.4372, 0.6292], ["O", 0.498, 0.9372, 0.624], ["O", 0.4307, 0.8939, 0.9653], ["Si", 0.4244, 0.2562, 0.8725], ["O", 0.3418, 0.1779, 0.9594], ["Si", 0.4072, 0.5846, 0.7085], ["O", 0.4755, 0.0039, 0.686], ["Si", 0.7732, 0.5109, 0.7841], ["Si", 0.8758, 0.0384, 0.6349], ["O", 0.9628, 0.9039, 0.8208], ["Si", 0.661, 0.5996, 0.7384], ["Si", 0.9962, 0.8, 0.8026], ["O", 0.129, 0.4603, 0.922], ["O", 0.0119, 0.3258, 0.8223], ["Sr", 0.8928, 0.0098, 0.7509], ["O", 0.1679, 0.0445, 0.9137], ["O", 0.5895, 0.8703, 0.6715], ["O", 0.7442, 0.9074, 0.8428], ["O", 0.5392, 0.5321, 0.9613], ["O", 0.1301, 0.8041, 0.8176], ["O", 0.0392, 0.856, 0.7708], ["O", 0.1596, 0.8783, 0.6222], ["Si", 0.8393, 0.1548, 0.6895], ["O", 0.5016, 0.262, 0.6707], ["O", 0.0226, 0.4997, 0.7203], ["Si", 0.8373, 0.3953, 0.9469], ["O", 0.6473, 0.8054, 0.8918], ["O", 0.8671, 0.861, 0.919], ["O", 0.9893, 0.0292, 0.8704], ["O", 0.6501, 0.1291, 0.8246], ["O", 0.4956, 0.6676, 0.8504], ["O", 0.0426, 0.1832, 0.7808], ["Si", 0.6798, 0.5579, 0.9464], ["Si", 0.7585, 0.7508, 0.8966], ["O", 0.1684, 0.8505, 0.9642], ["O", 0.3056, 0.9743, 0.7603], ["O", 0.0162, 0.8433, 0.6697], ["O", 0.1075, 0.2799, 0.9596], ["O", 0.7204, 0.3747, 0.804], ["O", 0.9809, 0.9757, 0.625], ["O", 0.6742, 0.6209, 0.6602], ["O", 0.8864, 0.7, 0.6241], ["O", 0.2465, 0.4384, 0.8526], ["O", 0.4137, 0.5438, 0.6756], ["Si", 0.5606, 0.8522, 0.6391], ["O", 0.7828, 0.2469, 0.6768], ["Si", 0.8728, 0.292, 0.8932], ["Si", 0.4649, 0.0649, 0.7484], ["Si", 0.5955, 0.8283, 0.8594], ["O", 0.1691, 0.3719, 0.6255], ["O", 0.9021, 0.1718, 0.6184], ["O", 0.5152, 0.9634, 0.7362], ["Sr", 0.4772, 0.7111, 0.9312], ["Si", 0.546, 0.9223, 0.7039], ["O", 0.5093, 0.6885, 0.6291], ["Si", 0.0818, 0.2955, 0.9268], ["O", 0.0132, 0.9885, 0.7116], ["O", 0.88, 0.509, 0.7616], ["O", 0.5402, 0.9384, 0.8646], ["O", 0.3984, 0.5451, 0.8991], ["O", 0.3616, 0.1677, 0.6231]]}, "definitions": "The barrier for holes is the channel's valence edge less the insulator's, and that for electrons is the insulator's conduction edge less the channel's. By our own rule, the glass's valence edge passes over one filled level for every 20 anions, which in oxides usually puts it 0.2 to 0.7 eV under the highest, and with nitrogen can put it further. Its conduction edge passes over up to as many empty levels that are spread over fewer than ten atoms.", "run_times": ["r²SCAN and HSE06 on the channel's crystal (4 atoms): 11 s on 16 vCPUs (Intel Xeon).", "melt, quench and vibrations of the glass with PET-MAD, 6 runs (116 atoms): 1,965 to 3,151 s each on 4 vCPUs (AMD EPYC).", "r²SCAN relaxation of the glass in the DFT code, 6 runs (116 atoms): 172 to 852 s each on 16 vCPUs (AMD EPYC, Intel Xeon).", "levels of the glass in the DFT code, once with HSE06 and twice with dielectric-dependent PBE0, 6 runs (116 atoms): 213 to 547 s each on 16 vCPUs (AMD EPYC, Intel Xeon).", "melt and quench of the insulator on the channel with PET-MAD, 10 runs (296 atoms): 1,206 to 2,821 s each on 16 vCPUs (AMD EPYC).", "r²SCAN relaxation of the stack in the DFT code, 10 runs (386 atoms): 437 to 824 s each on 16 vCPUs (AMD EPYC, Intel Xeon)."]}